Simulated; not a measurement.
{"series": "on α-cristobalite SiO₂(101) with 4.9 single silanols per nm²: first Ge(OMe)₄ binds at O–H and loses OMe as MeOH; and in this step a molecule binds to the grafted group, whose OMe leaves with one SiMe₃", "what_changes": "the molecule", "about": "These values are gathered from the members' own records, and the series may have further members that aren't given here. A pair of members is compared in the methods that have both. The methods disagree on it if two put it in opposite orders, each by more than any stated margin, and it's otherwise too close to tell if one is within that margin. Signs are counted likewise. A percentage is null where the mean size is within the margin. Agreement between methods doesn't show that they're right.", "quantities": [{"quantity": "the barrier from the lowest earlier minimum on the surface to the saddle, in eV", "methods_and_checks": ["Plane-wave PAW DFT on slabs in VASP 6.6.1, with no zero-point terms. A learned potential proposed the structures, r²SCAN+rVV10 converged them, and any other method is a single point on those. This sort of step hasn't been checked against measurements. Where 17 of our saddles' energies from the gas were set against experiments, mostly for small molecules on silicon and metals, r²SCAN+rVV10 was off by 0.38 eV on average (70% of their mean size), and too low in 16. On the same structures the error was 0.30 eV (55%) in rev-vdW-DF2, 0.28 eV (51%) in RPBE. These checks, and any counts of repeated searches, are from calculations in our DFT code, another code. On our DFT code's structures for 81 cases, VASP's barriers and energies differed from that code's by a mean 0.016 eV in r²SCAN+rVV10 (1.4% of their mean size), by 0.009 eV or less in HSE06-D3(BJ) and RPBE (under 1%), and by 0.031 eV in rev-vdW-DF2 (3%). In the 38 quickest of 64 cases that were repeated whole, r²SCAN+rVV10's values differed by a median 0.013 eV (1%). But three of those searches ended with another path or site, and had values up to fourfold, or 1.5 eV, apart. RPBE has no dispersion term, so can put a state that dispersion binds, as it does a large adsorbed molecule, far too high. The methods' agreement is therefore also counted without it. A value “on a cluster” is a hybrid's on the slab, corrected to the named method on a cluster that is cut from it, and so isn't independent of that hybrid's."], "members": [{"member": "Se(SiMe₃)₂", "r²SCAN+rVV10": 0.77, "HSE06-D3(BJ)": 0.95, "rev-vdW-DF2": 0.72, "RPBE": 1.48, "ωB97M-V on a cluster": 0.94}, {"member": "Te(SiMe₃)₂", "note": "Its own record lists a doubt.", "r²SCAN+rVV10": 0.83, "HSE06-D3(BJ)": 1.11, "rev-vdW-DF2": 0.78, "RPBE": 1.44, "ωB97M-V on a cluster": 1.11}], "agreement": {"margin": 0.03, "all methods but RPBE and ωB97M-V on a cluster": {"on_each_member's_sign": {"agree": 2, "disagree": 0}, "on_each_pair's_order": {"agree": 1, "disagree": 0}}, "all methods": {"on_each_member's_sign": {"agree": 2, "disagree": 0}, "on_each_pair's_order": {"agree": 0, "disagree": 1}}, "HSE06-D3(BJ) against r²SCAN+rVV10": {"on_each_member's_sign": {"agree": 2, "disagree": 0}, "on_each_pair's_order": {"agree": 1, "disagree": 0}, "mean_difference": 0.23, "mean_absolute_difference_as_percent_of_the_mean_size": 28.8, "mean_absolute_difference_in_changes_between_members_as_percent_of_their_mean_size": 166.7}, "rev-vdW-DF2 against r²SCAN+rVV10": {"on_each_member's_sign": {"agree": 2, "disagree": 0}, "on_each_pair's_order": {"agree": 1, "disagree": 0}, "mean_difference": -0.05, "mean_absolute_difference_as_percent_of_the_mean_size": 6.2, "mean_absolute_difference_in_changes_between_members_as_percent_of_their_mean_size": 0.0}, "RPBE against r²SCAN+rVV10": {"on_each_member's_sign": {"agree": 2, "disagree": 0}, "on_each_pair's_order": {"agree": 0, "disagree": 1}, "mean_difference": 0.66, "mean_absolute_difference_as_percent_of_the_mean_size": 82.5, "mean_absolute_difference_in_changes_between_members_as_percent_of_their_mean_size": 166.7}, "ωB97M-V on a cluster against r²SCAN+rVV10": {"on_each_member's_sign": {"agree": 2, "disagree": 0}, "on_each_pair's_order": {"agree": 1, "disagree": 0}, "mean_difference": 0.225, "mean_absolute_difference_as_percent_of_the_mean_size": 28.1, "mean_absolute_difference_in_changes_between_members_as_percent_of_their_mean_size": 183.3}}}, {"quantity": "the largest rise on the whole way from the reactants to the products, any desorption included, in eV", "methods_and_checks": ["Plane-wave PAW DFT on slabs in VASP 6.6.1, with no zero-point terms. A learned potential proposed the structures, r²SCAN+rVV10 converged them, and any other method is a single point on those. This sort of step hasn't been checked against measurements. Where 17 of our saddles' energies from the gas were set against experiments, mostly for small molecules on silicon and metals, r²SCAN+rVV10 was off by 0.38 eV on average (70% of their mean size), and too low in 16. On the same structures the error was 0.30 eV (55%) in rev-vdW-DF2, 0.28 eV (51%) in RPBE. These checks, and any counts of repeated searches, are from calculations in our DFT code, another code. On our DFT code's structures for 81 cases, VASP's barriers and energies differed from that code's by a mean 0.016 eV in r²SCAN+rVV10 (1.4% of their mean size), by 0.009 eV or less in HSE06-D3(BJ) and RPBE (under 1%), and by 0.031 eV in rev-vdW-DF2 (3%). In the 38 quickest of 64 cases that were repeated whole, r²SCAN+rVV10's values differed by a median 0.013 eV (1%). But three of those searches ended with another path or site, and had values up to fourfold, or 1.5 eV, apart. RPBE has no dispersion term, so can put a state that dispersion binds, as it does a large adsorbed molecule, far too high. The methods' agreement is therefore also counted without it. A value “on a cluster” is a hybrid's on the slab, corrected to the named method on a cluster that is cut from it, and so isn't independent of that hybrid's."], "members": [{"member": "Se(SiMe₃)₂", "r²SCAN+rVV10": 0.77, "HSE06-D3(BJ)": 0.95, "rev-vdW-DF2": 0.72, "RPBE": 1.86, "ωB97M-V on a cluster": 0.94}, {"member": "Te(SiMe₃)₂", "note": "Its own record lists a doubt.", "r²SCAN+rVV10": 0.83, "HSE06-D3(BJ)": 1.11, "rev-vdW-DF2": 0.78, "RPBE": 1.95, "ωB97M-V on a cluster": 1.11}], "agreement": {"margin": 0.03, "all methods but RPBE and ωB97M-V on a cluster": {"on_each_member's_sign": {"agree": 2, "disagree": 0}, "on_each_pair's_order": {"agree": 1, "disagree": 0}}, "all methods": {"on_each_member's_sign": {"agree": 2, "disagree": 0}, "on_each_pair's_order": {"agree": 1, "disagree": 0}}, "HSE06-D3(BJ) against r²SCAN+rVV10": {"on_each_member's_sign": {"agree": 2, "disagree": 0}, "on_each_pair's_order": {"agree": 1, "disagree": 0}, "mean_difference": 0.23, "mean_absolute_difference_as_percent_of_the_mean_size": 28.8, "mean_absolute_difference_in_changes_between_members_as_percent_of_their_mean_size": 166.7}, "rev-vdW-DF2 against r²SCAN+rVV10": {"on_each_member's_sign": {"agree": 2, "disagree": 0}, "on_each_pair's_order": {"agree": 1, "disagree": 0}, "mean_difference": -0.05, "mean_absolute_difference_as_percent_of_the_mean_size": 6.2, "mean_absolute_difference_in_changes_between_members_as_percent_of_their_mean_size": 0.0}, "RPBE against r²SCAN+rVV10": {"on_each_member's_sign": {"agree": 2, "disagree": 0}, "on_each_pair's_order": {"agree": 1, "disagree": 0}, "mean_difference": 1.1, "mean_absolute_difference_as_percent_of_the_mean_size": 138.1, "mean_absolute_difference_in_changes_between_members_as_percent_of_their_mean_size": 50.0}, "ωB97M-V on a cluster against r²SCAN+rVV10": {"on_each_member's_sign": {"agree": 2, "disagree": 0}, "on_each_pair's_order": {"agree": 1, "disagree": 0}, "mean_difference": 0.225, "mean_absolute_difference_as_percent_of_the_mean_size": 28.1, "mean_absolute_difference_in_changes_between_members_as_percent_of_their_mean_size": 183.3}}}, {"quantity": "the saddle's energy from the gas, in eV", "methods_and_checks": ["Plane-wave PAW DFT on slabs in VASP 6.6.1, with no zero-point terms. A learned potential proposed the structures, r²SCAN+rVV10 converged them, and any other method is a single point on those. This sort of step hasn't been checked against measurements. Where 17 of our saddles' energies from the gas were set against experiments, mostly for small molecules on silicon and metals, r²SCAN+rVV10 was off by 0.38 eV on average (70% of their mean size), and too low in 16. On the same structures the error was 0.30 eV (55%) in rev-vdW-DF2, 0.28 eV (51%) in RPBE. These checks, and any counts of repeated searches, are from calculations in our DFT code, another code. On our DFT code's structures for 81 cases, VASP's barriers and energies differed from that code's by a mean 0.016 eV in r²SCAN+rVV10 (1.4% of their mean size), by 0.009 eV or less in HSE06-D3(BJ) and RPBE (under 1%), and by 0.031 eV in rev-vdW-DF2 (3%). In the 38 quickest of 64 cases that were repeated whole, r²SCAN+rVV10's values differed by a median 0.013 eV (1%). But three of those searches ended with another path or site, and had values up to fourfold, or 1.5 eV, apart. RPBE has no dispersion term, so can put a state that dispersion binds, as it does a large adsorbed molecule, far too high. The methods' agreement is therefore also counted without it. A value “on a cluster” is a hybrid's on the slab, corrected to the named method on a cluster that is cut from it, and so isn't independent of that hybrid's."], "members": [{"member": "Se(SiMe₃)₂", "r²SCAN+rVV10": 0.11, "HSE06-D3(BJ)": 0.18, "rev-vdW-DF2": 0.09, "RPBE": 1.86, "ωB97M-V on a cluster": 0.2}, {"member": "Te(SiMe₃)₂", "note": "Its own record lists a doubt.", "r²SCAN+rVV10": 0.01, "HSE06-D3(BJ)": 0.12, "rev-vdW-DF2": 0.02, "RPBE": 1.95, "ωB97M-V on a cluster": 0.14}], "agreement": {"margin": 0.03, "all methods but RPBE and ωB97M-V on a cluster": {"on_each_member's_sign": {"agree": 1, "disagree": 0, "too_close_to_tell": 1}, "on_each_pair's_order": {"agree": 1, "disagree": 0}}, "all methods": {"on_each_member's_sign": {"agree": 1, "disagree": 0, "too_close_to_tell": 1}, "on_each_pair's_order": {"agree": 0, "disagree": 1}}, "HSE06-D3(BJ) against r²SCAN+rVV10": {"on_each_member's_sign": {"agree": 1, "disagree": 0, "too_close_to_tell": 1}, "on_each_pair's_order": {"agree": 1, "disagree": 0}, "mean_difference": 0.09, "mean_absolute_difference_as_percent_of_the_mean_size": 150.0, "mean_absolute_difference_in_changes_between_members_as_percent_of_their_mean_size": 40.0}, "rev-vdW-DF2 against r²SCAN+rVV10": {"on_each_member's_sign": {"agree": 1, "disagree": 0, "too_close_to_tell": 1}, "on_each_pair's_order": {"agree": 1, "disagree": 0}, "mean_difference": -0.005, "mean_absolute_difference_as_percent_of_the_mean_size": 25.0, "mean_absolute_difference_in_changes_between_members_as_percent_of_their_mean_size": 30.0}, "RPBE against r²SCAN+rVV10": {"on_each_member's_sign": {"agree": 1, "disagree": 0, "too_close_to_tell": 1}, "on_each_pair's_order": {"agree": 0, "disagree": 1}, "mean_difference": 1.84, "mean_absolute_difference_as_percent_of_the_mean_size": 3075.0, "mean_absolute_difference_in_changes_between_members_as_percent_of_their_mean_size": 190.0}, "ωB97M-V on a cluster against r²SCAN+rVV10": {"on_each_member's_sign": {"agree": 1, "disagree": 0, "too_close_to_tell": 1}, "on_each_pair's_order": {"agree": 1, "disagree": 0}, "mean_difference": 0.11, "mean_absolute_difference_as_percent_of_the_mean_size": 183.3, "mean_absolute_difference_in_changes_between_members_as_percent_of_their_mean_size": 40.0}}}, {"quantity": "the adsorption energy, in eV", "methods_and_checks": ["Plane-wave PAW DFT on slabs in VASP 6.6.1, with no zero-point terms. A learned potential proposed the structures, r²SCAN+rVV10 converged them, and any other method is a single point on those. This sort of step hasn't been checked against measurements. Where 17 of our saddles' energies from the gas were set against experiments, mostly for small molecules on silicon and metals, r²SCAN+rVV10 was off by 0.38 eV on average (70% of their mean size), and too low in 16. On the same structures the error was 0.30 eV (55%) in rev-vdW-DF2, 0.28 eV (51%) in RPBE. These checks, and any counts of repeated searches, are from calculations in our DFT code, another code. On our DFT code's structures for 81 cases, VASP's barriers and energies differed from that code's by a mean 0.016 eV in r²SCAN+rVV10 (1.4% of their mean size), by 0.009 eV or less in HSE06-D3(BJ) and RPBE (under 1%), and by 0.031 eV in rev-vdW-DF2 (3%). In the 38 quickest of 64 cases that were repeated whole, r²SCAN+rVV10's values differed by a median 0.013 eV (1%). But three of those searches ended with another path or site, and had values up to fourfold, or 1.5 eV, apart. RPBE has no dispersion term, so can put a state that dispersion binds, as it does a large adsorbed molecule, far too high. The methods' agreement is therefore also counted without it. A value “on a cluster” is a hybrid's on the slab, corrected to the named method on a cluster that is cut from it, and so isn't independent of that hybrid's."], "members": [{"member": "Se(SiMe₃)₂", "r²SCAN+rVV10": -0.66, "HSE06-D3(BJ)": -0.76, "rev-vdW-DF2": -0.63, "RPBE": 0.38, "ωB97M-V on a cluster": -0.74}, {"member": "Te(SiMe₃)₂", "note": "Its own record lists a doubt.", "r²SCAN+rVV10": -0.82, "HSE06-D3(BJ)": -0.99, "rev-vdW-DF2": -0.76, "RPBE": 0.52, "ωB97M-V on a cluster": -0.97}], "agreement": {"margin": 0.03, "all methods but RPBE and ωB97M-V on a cluster": {"on_each_member's_sign": {"agree": 2, "disagree": 0}, "on_each_pair's_order": {"agree": 1, "disagree": 0}}, "all methods": {"on_each_member's_sign": {"agree": 0, "disagree": 2}, "on_each_pair's_order": {"agree": 0, "disagree": 1}}, "HSE06-D3(BJ) against r²SCAN+rVV10": {"on_each_member's_sign": {"agree": 2, "disagree": 0}, "on_each_pair's_order": {"agree": 1, "disagree": 0}, "mean_difference": -0.135, "mean_absolute_difference_as_percent_of_the_mean_size": 18.2, "mean_absolute_difference_in_changes_between_members_as_percent_of_their_mean_size": 43.8}, "rev-vdW-DF2 against r²SCAN+rVV10": {"on_each_member's_sign": {"agree": 2, "disagree": 0}, "on_each_pair's_order": {"agree": 1, "disagree": 0}, "mean_difference": 0.045, "mean_absolute_difference_as_percent_of_the_mean_size": 6.1, "mean_absolute_difference_in_changes_between_members_as_percent_of_their_mean_size": 18.7}, "RPBE against r²SCAN+rVV10": {"on_each_member's_sign": {"agree": 0, "disagree": 2}, "on_each_pair's_order": {"agree": 0, "disagree": 1}, "mean_difference": 1.19, "mean_absolute_difference_as_percent_of_the_mean_size": 160.8, "mean_absolute_difference_in_changes_between_members_as_percent_of_their_mean_size": 187.5}, "ωB97M-V on a cluster against r²SCAN+rVV10": {"on_each_member's_sign": {"agree": 2, "disagree": 0}, "on_each_pair's_order": {"agree": 1, "disagree": 0}, "mean_difference": -0.115, "mean_absolute_difference_as_percent_of_the_mean_size": 15.5, "mean_absolute_difference_in_changes_between_members_as_percent_of_their_mean_size": 43.8}}}, {"quantity": "the reaction energy, in eV", "methods_and_checks": ["Plane-wave PAW DFT on slabs in VASP 6.6.1, with no zero-point terms. A learned potential proposed the structures, r²SCAN+rVV10 converged them, and any other method is a single point on those. This sort of step hasn't been checked against measurements. Where 17 of our saddles' energies from the gas were set against experiments, mostly for small molecules on silicon and metals, r²SCAN+rVV10 was off by 0.38 eV on average (70% of their mean size), and too low in 16. On the same structures the error was 0.30 eV (55%) in rev-vdW-DF2, 0.28 eV (51%) in RPBE. These checks, and any counts of repeated searches, are from calculations in our DFT code, another code. On our DFT code's structures for 81 cases, VASP's barriers and energies differed from that code's by a mean 0.016 eV in r²SCAN+rVV10 (1.4% of their mean size), by 0.009 eV or less in HSE06-D3(BJ) and RPBE (under 1%), and by 0.031 eV in rev-vdW-DF2 (3%). In the 38 quickest of 64 cases that were repeated whole, r²SCAN+rVV10's values differed by a median 0.013 eV (1%). But three of those searches ended with another path or site, and had values up to fourfold, or 1.5 eV, apart. RPBE has no dispersion term, so can put a state that dispersion binds, as it does a large adsorbed molecule, far too high. The methods' agreement is therefore also counted without it. A value “on a cluster” is a hybrid's on the slab, corrected to the named method on a cluster that is cut from it, and so isn't independent of that hybrid's."], "members": [{"member": "Se(SiMe₃)₂", "r²SCAN+rVV10": -1.05, "HSE06-D3(BJ)": -1.06, "rev-vdW-DF2": -1.03, "RPBE": -0.5}, {"member": "Te(SiMe₃)₂", "note": "Its own record lists a doubt.", "r²SCAN+rVV10": -1.23, "HSE06-D3(BJ)": -1.23, "rev-vdW-DF2": -1.2, "RPBE": -0.6}], "agreement": {"margin": 0.03, "all methods but RPBE": {"on_each_member's_sign": {"agree": 2, "disagree": 0}, "on_each_pair's_order": {"agree": 1, "disagree": 0}}, "all methods": {"on_each_member's_sign": {"agree": 2, "disagree": 0}, "on_each_pair's_order": {"agree": 1, "disagree": 0}}, "HSE06-D3(BJ) against r²SCAN+rVV10": {"on_each_member's_sign": {"agree": 2, "disagree": 0}, "on_each_pair's_order": {"agree": 1, "disagree": 0}, "mean_difference": -0.005, "mean_absolute_difference_as_percent_of_the_mean_size": 0.4, "mean_absolute_difference_in_changes_between_members_as_percent_of_their_mean_size": 5.6}, "rev-vdW-DF2 against r²SCAN+rVV10": {"on_each_member's_sign": {"agree": 2, "disagree": 0}, "on_each_pair's_order": {"agree": 1, "disagree": 0}, "mean_difference": 0.025, "mean_absolute_difference_as_percent_of_the_mean_size": 2.2, "mean_absolute_difference_in_changes_between_members_as_percent_of_their_mean_size": 5.6}, "RPBE against r²SCAN+rVV10": {"on_each_member's_sign": {"agree": 2, "disagree": 0}, "on_each_pair's_order": {"agree": 1, "disagree": 0}, "mean_difference": 0.59, "mean_absolute_difference_as_percent_of_the_mean_size": 51.8, "mean_absolute_difference_in_changes_between_members_as_percent_of_their_mean_size": 44.4}}}]}